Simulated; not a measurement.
{"formula": "Cs2NaVF6", "space_group": "C2/m", "property": "band gap and magnetic moments under pressure", "method": {"name": "r²SCAN+U (U = 1 eV on V), from cells of slightly less and more volume with the shape and atoms relaxed, at 0 K", "program": "dft", "known_error": "In our tests of r²SCAN on nine mostly stiff crystals without moments, the gap's dE/d ln V was on average 1.0 eV from the measured one and its dE/dP 7 meV per GPa, though a soft crystal's error per GPa can be many times that, and those tests say nothing of a magnet's slopes."}, "notes": ["The remaining notes are on the crystal's structure and ground state.", "In our tests on five chlorides and bromides, the gap in r²SCAN with a U was up to 1.5 eV too narrow. We have tested no fluoride, whose gap may be several eV too narrow.", "r²SCAN+U can choose the wrong magnetic order, or give one to a crystal that really has none.", "With a U, an order of the d orbitals can distort a crystal far more than it really does."], "caution": "Some of these results are doubtful; see the notes after them.", "structure": {"cell": {"a": 10.87, "b": 6.248, "c": 10.774, "beta": 109.82}, "sites": [["Cs", "4i", 0.1268, 0, 0.3827], ["Cs", "4i", 0.2837, 0, 0.8468], ["Na", "4i", 0.4034, 0, 0.2103], ["V", "2a", 0, 0, 0], ["V", "2d", 0, 0.5, 0.5], ["F", "4i", 0.1848, 0, 0.1107], ["F", "4i", 0.3954, 0, 0.6167], ["F", "8j", 0.0386, 0.223, 0.891], ["F", "8j", 0.1102, 0.2852, 0.6156]], "relaxed_in": "r²SCAN+U (U = 1 eV on V)", "starting_structure": "a calculated one from the Materials Project"}, "values": {"gap_slope_with_pressure_meV_per_GPa": 19.0, "gap_slope_with_log_volume_eV": -0.74, "least_direct_gap_slope_with_log_volume_eV": -0.76, "log_moment_slope_with_log_volume": 0.01, "hydrostatic_bulk_modulus_GPa": 38.8}, "ground_state": {"method": "r²SCAN+U", "program": "dft", "energy_above_hull_meV_per_atom": 0, "band_gap_eV": 1.81, "magnetic_order": "ferromagnetic", "kind_of_order_is_decided_in_this_method": false}, "notes_on_the_results": {"notes": ["With 2% less and more volume (steps of 0.02 in ln V), and the shape and atoms relaxed, in the same magnetic order, the pressure changes by +0.82 and −0.73 GPa, which is a bulk modulus of 38.8 GPa. Each 1% of volume changes a by 0.34%, b by 0.34% and c by 0.32%, and the angles too.", "The r²SCAN+U gap changes by +15 meV when squeezed and by −14 meV when stretched, so dE/d ln V is −0.74 eV and dE/dP is 19.0 meV per GPa.", "The least direct gap changes by +15 meV when squeezed and by −15 meV when stretched, so its dE/d ln V is −0.76 eV and its dE/dP is 19.5 meV per GPa.", "The integral of the spin density's size, which is 0.21 μB per atom, changes by −0.02% when squeezed and by +0.02% when stretched, so d ln m/d ln V is 0.01. The net moment doesn't change.", "A slope of under 1 eV in the volume is within the method's error, so even its sign is unsure.", "The remaining notes are on the crystal's structure and ground state.", "The crystal's structure is within 0.1 Å of space group R-3m.", "The crystal's relaxation began in space group R-3m with 20 atoms in the primitive cell, and didn't keep that symmetry.", "The magnetic order is undecided, since the lowest states are too close to rank with confidence."]}, "run_times": {"this_property": ["r²SCAN+U relaxation in a fixed cell, 7 runs (20 atoms, 108 k-points, spin-polarised): from 27 s (1 step) to 77 s (4 steps) on 16 vCPUs (AMD EPYC), summing to 6.0 min.", "r²SCAN+U single point with band energies, 3 runs (20 atoms, 108 k-points, bands at 40 k-points, spin-polarised): 26 to 43 s each on 16 vCPUs, summing to 1.7 min.", "Together these used 2.1 vCPU-hours."]}}